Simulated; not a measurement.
{"formula": "CuTa2O6", "space_group": "C2/m", "property": "a calculation that gave no result", "of": {"calculation": "magnetocrystalline anisotropy", "settings": {"functional": "r2SCAN", "self-consistent": false}}, "method": {"name": "magnetocrystalline anisotropy, for the crystal as relaxed in r²SCAN+U (U = 3 eV on Cu)", "program": "dft"}, "notes": ["The remaining notes are on the crystal's structure and ground state.", "In our tests on ten oxides and oxychlorides of divalent Cu, the gap in r²SCAN with a U missed measured ones by 0.4 eV on average, and was from 1.0 too narrow to 0.4 too wide.", "r²SCAN+U can choose the wrong magnetic order, or give one to a crystal that really has none."], "structure": {"cell": {"a": 9.785, "b": 3.786, "c": 6.4, "beta": 113.83}, "sites": [["Cu", "2a", 0, 0, 0], ["Ta", "4i", 0.1832, 0, 0.6492], ["O", "4i", 0.011, 0, 0.7107], ["O", "4i", 0.3035, 0, 0.4296], ["O", "4i", 0.345, 0, 0.9154]], "relaxed_in": "r²SCAN+U (U = 3 eV on Cu)", "starting_structure": "a calculated one from the Open Quantum Materials Database"}, "ground_state": {"method": "r²SCAN+U", "program": "dft", "energy_above_hull_meV_per_atom": 79, "magnetic_order": "antiferromagnetic"}, "notes_on_the_results": {"notes": ["The anisotropy is not settled, since second variation couldn't be solved, and self-consistent runs alone aren't made for an order of so low a symmetry. The finest k-mesh has 48 points, with a smearing of 0.05 eV.", "The remaining notes are on the crystal's structure and ground state.", "The crystal lies 79 meV per atom above another structure of this formula, one from OQMD in space group Pmmm."]}, "run_times": {"this_calculation": ["r²SCAN single point with force-theorem magnetic anisotropy, stopped by an error (18 atoms, 48 k-points, spin-polarised): 23 s on 16 vCPUs (AMD EPYC).", "r²SCAN single point (18 atoms, 48 k-points, spin-polarised): 28 s on 4 vCPUs (Intel Xeon).", "pymatgen, Ewald sums of magnetic dipoles: 1 s on 4 vCPUs (AMD EPYC).", "Together these used 8.1 vCPU-minutes."]}}